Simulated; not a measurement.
{"property": "adsorption energy", "adsorbate": "Hf(MeCp)2Me(OMe)", "adsorbate_name": "methoxo(methyl)bis(methylcyclopentadienyl)hafnium", "adsorbate_formula": "C14H20HfO", "surface": "TiN(111), with a full layer of NH in the places of the next N", "series": ["Adsorption of compounds of Hf on TiN(111), with a full layer of NH in the places of the next N, changing the ligands", "Adsorption of Hf(MeCp)2Me(OMe) on TiN(111), changing how the surface is ended"], "definition": "The energy of the slab with one adsorbate, less those of the relaxed clean slab and the free adsorbate, so that a negative one means binding. It has no zero-point, thermal or spin–orbit term.", "method": "Plane-wave PAW DFT, with a dipole correction and Gaussian smearing of 0.2 eV, extrapolated to none. r²SCAN+rVV10 relaxed the slabs at a cutoff of 570 eV with a shifted 2×2 mesh, and their energies are single points with a shifted 3×3 mesh. rev-vdW-DF2 and vdW-DF2 each relaxed the lowest structure and its references again, with no search of its own (so a looser form may be lower in it) and with the slab scaled to its own lattice, at 510 eV (570 for vdW-DF2). The free adsorbate is in a box, at Γ with 0.01 eV of smearing, relaxed from a conformer that the learned potential OrbMol chose. The DFT code's cutoffs are the middle of a smooth edge, and its single points have its search for lower electronic states. The slab's runs have no spin.", "slab": "The slab was cut from the bulk crystal, with 7 atomic layers, of which 4 are Ti. The lowest 3 are held at the bulk's places. A held layer of O covers its back. Its pattern was then repeated in a wider cell. Its cell has 76 Ti, 76 N, 19 H and 19 O, and one adsorbate on one side, which is 0.68 per nm².", "search": "The learned potential PET-MAD with D3 and another learned potential proposed poses from 240 starts and 48 further moves. DFT took a few steps in 14 trials, and went on to relax 4. The search was for the whole molecule, and didn't look for its reactions, whose products may lie much lower. A further search with PET-MAD, from 80 more starts, let the molecule's ligands slip on its metal, and DFT's trials include its best whole poses. Starts were put in contact, so a barrier may lie between the gas and a structure here.", "known_errors": "This sort of face wasn't checked against measurements. On others r²SCAN+rVV10 mostly bound small adsorbates too strongly, with mean errors of 23% for atoms, radicals and CO on bare metals, 31% for other molecules there and 41% on bare conducting compounds. Against the RPA on its own structures, on Cu, Ru, Mo and TiN, r²SCAN+rVV10 bound molecules more strongly by 0.42 eV on average (44%, in 38 cases), and atoms and radicals by 0.45 eV (12%, in 17). rev-vdW-DF2 did so by 21% and 13%. In 70 random cases, two searches that were at least as thorough as this one differed by over 0.05 eV in five (by up to 1.2 eV, or about 50%), and in a sixth only one of them found a minimum with the molecule whole. So a lower structure is missed in a few per cent or more. In 25 cases, 1.3 to 2 times the area moved the energy by 0.02 eV on average (1%), and 0.19 at most. On ten metallic faces two more held layers moved CO's and O's energies by 0.06 eV on average (2%), and by 0.13 at most.", "notes": ["The full, ordered layer is an idealised ending."], "adsorption_energy_eV": {"r²SCAN+rVV10": -0.87, "rev-vdW-DF2": -0.72, "vdW-DF2": -0.75}, "agreement": "The 3 functionals agree on the sign. They span 0.15 eV, or 17% of r²SCAN+rVV10's value.", "log10_of_the_desorption_rate_per_s": {"about": "Only an estimate, which takes the binding energy for the barrier. Its prefactor of 1e16 per second is assumed, and could be off by two or three powers of ten. Each 0.1 eV of error in the energy is about another, and r²SCAN+rVV10 mostly binds too strongly, so the true rate is probably higher, and may lie outside the range. A reaction may come first.", "150 °C": {"r²SCAN+rVV10": 6, "range_over_the_functionals": [6, 7]}, "300 °C": {"r²SCAN+rVV10": 8, "range_over_the_functionals": [8, 10]}}, "in_r²SCAN+rVV10": {"geometry": {"about": "A bond here is a distance within 0.4 Å of the sum of two covalent radii, or 0.3 Å with H.", "binding": "No atom of it is within bonding distance of the surface, and it has no ordinary hydrogen bond.", "pair_that_comes_nearest_to_a_bond_ang": {"adsorbate H to surface H": 1.95}, "height_of_its_lowest_C_over_the_outermost_N_ang": 3.05, "its_most_changed_bonds_free_and_adsorbed_ang": {"Hf–C": [[2.555, 2.582], [2.521, 2.538], [2.491, 2.474], [2.555, 2.546]], "Hf–O": [[1.931, 1.946]]}, "largest_move_in_the_slab_but_for_H_ang": {"Ti": 0.02}, "shortest_distance_to_its_periodic_images_ang": 5.47}, "parts_of_the_energy_eV": {"straining_the_slab": 0.05, "straining_the_adsorbate": 0.05, "between_its_periodic_images_without_the_slab": -0.01, "joining_the_two_in_those_shapes": -0.96}, "rVV10's_term_within_the_whole_eV": -0.71, "bader_charges_e": {"net_on_the_adsorbate's_atoms": -0.01}, "dipole_of_the_free_adsorbate_debye": 1.68, "work_function_clean_and_covered_eV": [2.49, 2.74], "other_relaxed_structures": [{"binding": "No atom of it is within bonding distance of the surface. It accepts 1 hydrogen bond.", "energy_from_the_same_zero_eV": -0.83}], "structure": {"about": "In Å, from the slab's nearest atom, with z along the outward normal.", "cell_ang": [[13.02, 0.0, 0.0], [-6.51, 11.276, 0.0], [0.0, 0.0, 34.0]], "adsorbate": ["Hf 2.10 1.30 3.40", "C 4.12 1.90 2.05", "C 4.53 0.78 2.84", "C 4.90 -0.57 2.33", "C 4.51 1.20 4.19", "C 4.14 2.57 4.24", "C 3.92 3.00 2.92", "H 4.02 1.91 0.98", "H 4.78 -1.33 3.11", "H 5.95 -0.59 2.00", "H 4.28 -0.86 1.48", "H 4.75 0.58 5.04", "H 4.03 3.16 5.14", "H 3.60 3.99 2.62", "C -0.06 1.93 2.22", "C -0.46 1.58 3.52", "C -1.38 0.46 3.88", "C 0.12 2.52 4.41", "C 0.87 3.45 3.65", "C 0.78 3.08 2.29", "H -0.32 1.41 1.31", "H -2.27 0.84 4.40", "H -0.91 -0.27 4.55", "H -1.72 -0.06 2.99", "H 0.01 2.53 5.48", "H 1.43 4.29 4.05", "H 1.24 3.57 1.44", "C 1.93 0.39 5.45", "H 0.92 0.05 5.68", "H 2.59 -0.48 5.51", "H 2.23 1.06 6.27", "C 1.04 -1.50 2.28", "O 1.87 -0.40 2.48", "H 0.74 -1.95 3.23", "H 1.55 -2.26 1.68", "H 0.12 -1.21 1.74"], "nearest_atoms_of_the_slab": ["H 0.00 0.00 0.00", "H 5.18 0.63 -0.01", "H 2.21 1.83 0.01", "H 1.99 4.96 0.01", "H -0.50 3.14 0.00", "H 4.78 3.72 0.02", "H 0.25 -2.87 0.00", "H 2.60 -1.01 0.02", "H 5.42 -2.27 0.01", "N 5.06 0.70 -1.01", "N 2.30 1.89 -0.99", "N -0.08 0.11 -1.00", "H 7.80 -0.49 0.02", "N 4.71 3.68 -1.00", "H -2.84 1.31 0.02", "H 3.00 -4.05 0.02", "N 1.97 4.87 -0.99", "N -0.44 3.08 -1.01", "N 2.65 -1.07 -0.99", "N 0.25 -2.85 -1.01", "N 5.40 -2.26 -1.00", "H -2.49 -1.68 0.02", "N -2.83 1.30 -1.00", "Ti 3.34 0.51 -2.06", "H -0.77 6.04 0.02", "Ti 0.59 1.70 -2.07", "Ti 5.73 2.29 -2.07", "N 7.79 -0.48 -1.00"]}}, "as_the_other_functionals_relaxed_it": {"rev-vdW-DF2": {"lattice_longer_by_percent": 0.1, "distance_from_its_H_to_H_ang": 1.97}, "vdW-DF2": {"lattice_longer_by_percent": 2.5, "distance_from_its_H_to_H_ang": 2.05}}, "orbital_levels_from_the_vacuum_eV": {"about": "An empty level within 1.2 eV of the vacuum is left out.", "r²SCAN+rVV10": {"free_adsorbate": {"highest_filled": -5.34}}}, "runs_below": "They are those on the slab with its adsorbate, and any that ran out of memory. The references' had like inputs, and are left out with their warnings. The first steps were stopped after six on purpose, which the DFT code can call a failure.", "run_times": ["relaxations with a learned potential, and not DFT (226 atoms): 64 s on one shared H100.", "search for poses with the learned potential PET-MAD-S 1.6.0 and D3, 2 runs (226 atoms): 2,900 to 3,793 s each on 16 vCPUs (AMD EPYC, Intel Xeon).", "run in the DFT code that needed more memory, 11 runs: 159 to 1,041 s each on 8 vCPUs (AMD EPYC, Intel Xeon).", "r²SCAN+rVV10 first steps from several poses in the DFT code, 4 runs (226 atoms): 785 to 3,417 s each on 16 vCPUs (AMD EPYC, Intel Xeon).", "r²SCAN+rVV10 relaxation, 6 runs (226 atoms): 253 to 1,711 s each on 16 vCPUs (AMD EPYC, Intel Xeon).", "r²SCAN+rVV10 single point, 3 runs (226 atoms): 388 to 1,110 s each on 32 vCPUs (AMD EPYC, Intel Xeon).", "rev-vdW-DF2 relaxation (226 atoms): 842 s on 16 vCPUs (AMD EPYC).", "rev-vdW-DF2 single point (226 atoms): 105 s on 32 vCPUs (AMD EPYC).", "vdW-DF2 relaxation (226 atoms): 812 s on 16 vCPUs (AMD EPYC).", "vdW-DF2 single point (226 atoms): 211 s on 32 vCPUs (Intel Xeon)."]}